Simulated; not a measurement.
{"material": "amorphous SiO₂/largely crystalline HfO₂ with an oxide layer of 50% La and 50% Li", "family": "dipole layers between amorphous silica and largely crystalline hafnia", "design": {"dopant": "La", "codopant": "Li", "share": 50}, "added_cations_1e14_per_cm2": {"La": 3.63, "Li": 3.63}, "method": "Learned potentials made this structure. NEP89 quenched the two films, and PET-MAD relaxed them, and then, with every mass set to 25 u, melted the middle of the stack at 5000 K, held it at 3200 K for 4.5 ps, cooled it to 1400 K in 9 ps and then to 100 K, and relaxed it. r²SCAN at 500 eV (PAW, Γ point, dipole correction) then relaxed it for up to 12 steps, towards 0.12 eV/Å. Atoms tagged 0 stayed where the potentials put them, and those tagged 2 moved as one body. The undoped stacks' and crystalline oxides' values were calculated beforehand in the DFT code, with the same PAW files. A threshold shift is the vacuum step of a blank, which is the same stack with a layer of HfO₂, less this stack's.", "check_against_measurements": "This method missed its check: for six elements, differences between mean shifts were 0.32 V off, where 0.25 was allowed and predicting no change gives 0.44. That supports a large change's direction, and not its size. The other quantities are unchecked. No measured shift was compared for Li.", "limits": "There is no silicon channel, gate metal or fixed charge, and the layer was put at the interface by hand. The potentials have no explicit long-range electrostatics. PET-MAD's energies favour large dipoles more than r²SCAN's do, so it probably exaggerates differences between layers. The slab's free faces can set its gap. The melt's height is fixed by an assumed volume for each oxide, which the added thickness mostly repeats.", "note": "This is one small glass. Its step scatters from glass to glass by 0.6 to 1.2 V, depending on the layer, so only the mean of many is a prediction. A state's shares are as the DFT code divides it among the atoms, and another division would give other shares.", "zero_of_the_shifts": "The blank only adds HfO₂ to HfO₂, which should shift nothing, yet its vacuum step lies 0.26 ± 0.05 V from that of the stack with no layer, for an unknown cause. So the zero of these shifts is unsure by about that much, and those from the blank were mostly more negative than the measured ones.", "threshold_shift_of_all_cells_V": {"mean": -0.989, "standard_error": 0.079, "cells": 128, "mean_from_the_stack_with_no_layer": -0.724}, "r2SCAN": {"vacuum_step_hafnia_less_silica_eV": -0.517, "slab_gap_eV": 4.111, "highest_filled_state_shares": {"O": 0.93, "Si": 0.0, "Hf": 0.05, "Li": 0.02, "La": 0.0}, "lowest_empty_state_shares": {"O": 0.36, "Si": 0.03, "Hf": 0.15, "Li": 0.02, "La": 0.44}, "threshold_shift_V": -1.027, "largest_force_left_eV_per_angstrom": 0.105, "dopants": {"La": {"effective_coordination_number": 5.57, "oxygen_bond_angstrom": 2.411, "share_of_its_oxygens_on_Si": 0.45, "share_of_its_oxygens_on_Hf": 0.65}, "Li": {"effective_coordination_number": 3.29, "oxygen_bond_angstrom": 1.949, "share_of_its_oxygens_on_Si": 0.62, "share_of_its_oxygens_on_Hf": 0.62}}, "Si_O_Si_bridges": 42, "oxygens_on_one_Si": 12, "O_O_bonds": 0}, "structure_from_the_learned_potentials": {"cell_angstrom": [10.5, 10.5, 28.0], "elements": "O Si Si Si O O O Si O O O O O O O Si O O Si Si O O Si O O Si O O Si O Si O Si O Si O O O Si O O O O O Si Si O O O Si O O O O Si O O Si O O O O O Si O Si O Si Si Si O O O O O Hf O Hf O O Hf Hf Hf Hf Hf O O O Hf O O O O Hf O Hf O O O O O O O O O O O O O Hf O Hf Hf O Hf Hf O O O O Hf Hf O O O Hf O O Hf O Hf Hf Hf O O O Hf O O O O Hf O O O Li O O Li La O Li O La O Li O La O La", "tags": "1110101001101010110001001000111010000111111011110110101010000101001110101111211111112121212222212212122212221221222111112111222111222211221221211111111111111111", "positions_angstrom": [[10.306, 5.97, 10.762], [6.004, 8.724, 10.101], [2.954, 8.59, 12.757], [6.634, 8.382, 7.296], [5.696, 1.013, 11.663], [3.826, 2.789, 8.611], [2.286, 8.667, 14.267], [9.465, 2.589, 8.063], [0.504, 2.255, 7.6], [6.922, 9.217, 11.363], [10.175, 10.002, 12.768], [0.215, 10.23, 7.557], [4.503, 9.528, 15.357], [9.564, 5.928, 5.876], [4.622, 9.596, 10.167], [0.152, 10.073, 5.922], [0.134, 2.001, 12.032], [6.642, 5.038, 11.353], [8.408, 1.641, 5.627], [4.251, 2.934, 7.071], [5.741, 6.997, 7.298], [3.764, 10.049, 12.6], [5.97, 5.375, 7.218], [7.142, 5.053, 6.155], [5.709, 7.128, 10.214], [5.689, 0.572, 5.889], [8.088, 7.968, 6.752], [10.138, 7.206, 8.187], [0.42, 2.184, 10.461], [6.423, 10.438, 16.973], [6.713, 5.792, 9.966], [8.391, 1.663, 7.261], [3.213, 2.986, 10.119], [6.766, 9.087, 8.738], [2.854, 0.858, 5.934], [1.548, 0.157, 5.262], [4.211, 0.313, 5.219], [1.001, 0.805, 9.779], [9.624, 7.04, 9.717], [3.785, 7.278, 12.53], [3.896, 4.03, 11.113], [10.374, 7.503, 12.87], [1.593, 3.265, 10.157], [4.683, 4.481, 6.772], [0.161, 8.763, 11.842], [2.917, 9.483, 15.6], [8.822, 5.522, 13.054], [9.509, 2.497, 9.69], [3.076, 2.492, 6.009], [10.273, 5.895, 12.412], [8.086, 6.588, 9.615], [6.43, 4.784, 8.654], [9.858, 8.491, 10.468], [9.149, 4.119, 7.667], [7.746, 5.967, 14.233], [2.651, 0.53, 7.545], [1.755, 8.788, 11.646], [9.586, 7.378, 6.653], [9.504, 0.503, 5.228], [8.792, 3.213, 5.228], [6.974, 1.133, 5.038], [3.371, 1.475, 10.773], [6.045, 9.573, 6.383], [4.277, 0.263, 11.233], [5.433, 1.809, 6.925], [8.686, 4.574, 6.173], [8.192, 1.043, 12.18], [6.918, 0.065, 12.284], [9.649, 1.068, 12.951], [1.196, 0.878, 8.178], [6.492, 10.23, 13.766], [10.424, 8.464, 5.756], [8.519, 2.526, 19.266], [1.37, 10.213, 19.101], [10.42, 10.246, 17.066], [6.525, 8.914, 15.348], [10.249, 1.12, 21.147], [1.419, 1.017, 17.532], [4.88, 7.866, 19.225], [3.473, 5.598, 17.339], [5.074, 1.285, 17.741], [8.225, 6.527, 17.482], [10.123, 9.109, 18.825], [6.693, 9.146, 18.815], [6.749, 4.898, 22.535], [1.561, 2.413, 19.227], [5.001, 8.85, 22.9], [5.028, 2.502, 19.326], [5.001, 7.482, 21.429], [3.867, 4.468, 14.396], [3.245, 3.648, 20.95], [6.749, 6.366, 21.141], [10.253, 3.648, 20.952], [10.249, 4.897, 22.538], [3.247, 1.119, 21.144], [10.289, 3.565, 18.838], [4.996, 3.601, 22.9], [1.502, 8.847, 22.901], [8.441, 10.192, 18.754], [10.248, 6.367, 21.145], [5.438, 2.327, 14.736], [1.501, 3.6, 22.912], [1.498, 0.79, 22.962], [8.499, 0.794, 22.961], [6.792, 7.292, 13.999], [8.496, 6.045, 22.959], [6.756, 3.646, 20.952], [5.0, 0.792, 22.954], [6.568, 5.243, 17.174], [5.0, 2.232, 21.428], [6.757, 8.896, 20.946], [1.747, 6.575, 17.542], [1.498, 7.482, 21.427], [1.498, 6.044, 22.959], [8.5, 7.484, 21.427], [3.409, 4.063, 18.816], [6.551, 2.694, 17.185], [8.738, 4.933, 18.566], [1.084, 6.083, 15.724], [5.103, 4.957, 19.264], [10.249, 10.144, 22.532], [3.283, 9.216, 18.934], [1.688, 7.708, 19.283], [5.117, 10.363, 19.223], [3.251, 6.368, 21.145], [6.752, 10.147, 22.531], [10.251, 8.896, 20.945], [8.333, 7.672, 19.267], [6.814, 3.908, 18.822], [10.164, 7.542, 17.466], [1.498, 2.235, 21.436], [8.501, 2.236, 21.434], [3.248, 10.143, 22.531], [8.504, 3.602, 22.911], [8.414, 9.432, 15.438], [1.344, 4.928, 18.645], [3.248, 4.896, 22.536], [6.753, 1.118, 21.142], [6.695, 7.874, 17.15], [5.001, 6.044, 22.962], [8.503, 8.85, 22.902], [5.283, 3.964, 15.814], [3.248, 8.895, 20.944], [2.578, 8.489, 16.896], [0.119, 2.609, 17.047], [5.604, 7.007, 12.446], [3.781, 2.984, 17.064], [3.327, 0.353, 17.65], [2.986, 5.499, 12.322], [8.517, 1.125, 16.565], [2.037, 0.346, 15.572], [5.121, 6.395, 18.043], [8.691, 6.396, 15.497], [10.389, 8.421, 15.252], [6.754, 4.697, 14.432], [4.849, 0.586, 14.273], [1.026, 5.066, 12.954], [5.619, 3.458, 12.626], [9.587, 1.551, 14.443], [1.7, 4.124, 14.999]]}, "structure_after_r2SCAN": {"cell_angstrom": [10.5, 10.5, 28.0], "elements": "O Si Si Si O O O Si O O O O O O O Si O O Si Si O O Si O O Si O O Si O Si O Si O Si O O O Si O O O O O Si Si O O O Si O O O O Si O O Si O O O O O Si O Si O Si Si Si O O O O O Hf O Hf O O Hf Hf Hf Hf Hf O O O Hf O O O O Hf O Hf O O O O O O O O O O O O O Hf O Hf Hf O Hf Hf O O O O Hf Hf O O O Hf O O Hf O Hf Hf Hf O O O Hf O O O O Hf O O O Li O O Li La O Li O La O Li O La O La", "tags": "1110101001101010110001001000111010000111111011110110101010000101001110101111211111112121212222212212122212221221222111112111222111222211221221211111111111111111", "positions_angstrom": [[10.383, 5.862, 10.638], [5.995, 8.645, 10.074], [3.156, 8.397, 12.674], [6.634, 8.382, 7.296], [5.835, 0.844, 11.733], [3.826, 2.789, 8.611], [2.549, 8.305, 14.204], [9.465, 2.589, 8.063], [0.504, 2.255, 7.6], [6.942, 9.018, 11.344], [10.483, 9.866, 12.75], [0.215, 10.23, 7.557], [4.825, 9.112, 15.271], [9.564, 5.928, 5.876], [4.649, 9.568, 10.15], [0.152, 10.073, 5.922], [0.209, 1.914, 12.037], [6.64, 5.088, 11.393], [8.408, 1.641, 5.627], [4.251, 2.934, 7.071], [5.741, 6.997, 7.298], [3.832, 9.929, 12.596], [5.97, 5.375, 7.218], [7.142, 5.053, 6.155], [5.668, 7.064, 10.063], [5.689, 0.572, 5.889], [8.088, 7.968, 6.752], [10.138, 7.206, 8.187], [0.454, 2.138, 10.468], [6.785, 9.99, 16.935], [6.716, 5.772, 9.968], [8.391, 1.663, 7.261], [3.265, 2.948, 10.134], [6.766, 9.087, 8.738], [2.854, 0.858, 5.934], [1.548, 0.157, 5.262], [4.211, 0.313, 5.219], [1.047, 0.77, 9.776], [9.648, 6.991, 9.71], [4.067, 7.162, 12.36], [3.955, 4.025, 11.071], [10.471, 7.308, 12.807], [1.644, 3.201, 10.173], [4.683, 4.481, 6.772], [0.326, 8.592, 11.829], [3.25, 9.06, 15.547], [9.034, 5.201, 12.934], [9.544, 2.475, 9.692], [3.076, 2.492, 6.009], [10.425, 5.719, 12.278], [8.1, 6.573, 9.646], [6.43, 4.784, 8.654], [9.951, 8.409, 10.487], [9.149, 4.119, 7.667], [8.004, 5.636, 14.158], [2.651, 0.53, 7.545], [1.915, 8.502, 11.596], [9.586, 7.378, 6.653], [9.504, 0.503, 5.228], [8.792, 3.213, 5.228], [6.974, 1.133, 5.038], [3.523, 1.469, 10.847], [6.045, 9.573, 6.383], [4.379, 0.197, 11.271], [5.433, 1.809, 6.925], [8.686, 4.574, 6.173], [8.39, 0.732, 12.101], [7.062, -0.153, 12.282], [9.807, 0.86, 12.927], [1.196, 0.878, 8.178], [6.754, 9.952, 13.771], [10.424, 8.464, 5.756], [8.9, 2.038, 19.18], [1.76, 9.732, 19.052], [10.798, 9.777, 17.027], [6.876, 8.569, 15.305], [10.638, 0.608, 21.081], [1.804, 0.555, 17.488], [5.266, 7.367, 19.15], [3.871, 5.109, 17.258], [5.429, 0.807, 17.717], [8.586, 6.056, 17.41], [10.518, 8.618, 18.768], [7.07, 8.659, 18.76], [7.138, 4.386, 22.469], [1.96, 1.94, 19.171], [5.389, 8.338, 22.834], [5.414, 2.007, 19.288], [5.389, 6.97, 21.363], [4.125, 4.072, 14.378], [3.634, 3.136, 20.884], [7.138, 5.854, 21.075], [10.641, 3.136, 20.886], [10.637, 4.385, 22.472], [3.636, 0.607, 21.078], [10.672, 3.104, 18.782], [5.385, 3.089, 22.834], [1.89, 8.335, 22.835], [8.824, 9.686, 18.716], [10.637, 5.855, 21.079], [5.718, 2.026, 14.622], [1.89, 3.088, 22.846], [1.887, 0.278, 22.896], [8.888, 0.282, 22.895], [7.101, 6.989, 13.942], [8.884, 5.533, 22.893], [7.145, 3.134, 20.886], [5.389, 0.28, 22.888], [6.939, 4.791, 17.134], [5.388, 1.72, 21.362], [7.145, 8.384, 20.88], [2.142, 6.08, 17.459], [1.887, 6.97, 21.361], [1.887, 5.532, 22.893], [8.888, 6.972, 21.361], [3.765, 3.572, 18.768], [6.876, 2.241, 17.118], [9.129, 4.444, 18.463], [1.416, 5.626, 15.655], [5.473, 4.452, 19.2], [10.638, 9.632, 22.466], [3.663, 8.721, 18.878], [2.074, 7.208, 19.203], [5.491, 9.869, 19.181], [3.64, 5.856, 21.079], [7.14, 9.635, 22.465], [10.64, 8.384, 20.879], [8.701, 7.162, 19.197], [7.195, 3.428, 18.762], [10.537, 7.058, 17.405], [1.887, 1.723, 21.37], [8.89, 1.724, 21.368], [3.637, 9.631, 22.465], [8.893, 3.09, 22.845], [8.766, 9.092, 15.333], [1.729, 4.459, 18.59], [3.637, 4.384, 22.47], [7.142, 0.606, 21.076], [7.092, 7.44, 17.055], [5.39, 5.532, 22.896], [8.891, 8.338, 22.836], [5.561, 3.566, 15.821], [3.637, 8.383, 20.878], [2.91, 8.017, 16.8], [0.48, 2.127, 17.018], [5.877, 6.783, 12.426], [4.143, 2.481, 17.048], [3.708, -0.156, 17.588], [3.068, 5.555, 11.861], [8.889, 0.712, 16.585], [2.392, -0.061, 15.537], [5.488, 5.905, 17.993], [9.004, 5.984, 15.404], [10.721, 8.01, 15.236], [6.963, 4.413, 14.38], [5.118, 0.283, 14.285], [1.252, 4.954, 12.723], [5.673, 3.329, 12.619], [9.737, 1.341, 14.417], [1.901, 3.77, 14.663]]}, "run_times": ["melt and quench of 2 cells with the learned potential PET-MAD, 64 runs (160 atoms): 3,018 to 5,734 s each on 4 vCPUs (AMD EPYC, Intel Xeon).", "r²SCAN relaxation, 128 runs (160 atoms): 147 to 932 s each on 16 vCPUs (AMD EPYC, Intel Xeon).", "HSE06 single point, 4 runs (160 atoms): 391 to 880 s each on 16 vCPUs (AMD EPYC, Intel Xeon)."]}